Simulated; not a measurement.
{"material": "amorphous Be₀.₈Y₀.₂O₁.₁ on GaAs", "family": "amorphous insulators on silicon, germanium and other cubic channels", "design": {"channel": "GaAs", "host": "Be", "guest": "Y", "share": 0.2, "nitrogen": 0}, "what": "one periodic stack of amorphous Be₀.₈Y₀.₂O₁.₁ and GaAs(001), with two interfaces", "formula": "Be64Ga48Y16As40O100", "method": "A stack is periodic, with two abrupt interfaces on GaAs(001), and has no native oxide, interlayer, hydrogen or fixed charge. Both of the channel's faces end in Ga. The insulator has just enough extra anions to take the electrons of the faces' cut bonds. The insulator was melted and quenched between the faces by the learned potential PET-MAD, with every mass set to 25 u, under restraints that keep the channel whole, its back bonds free of anions, the anions apart and the film unpolarised. Then r²SCAN relaxed it for up to about eight steps at one k-point, with the channel's inner planes held, and lined up the two sides by the potentials at their atoms. The insulator's edges are medians over 6 cells of the glass alone, which PET-MAD quenched and r²SCAN relaxed. They are from PBE0 with 1/ε∞ of exact exchange, in one snapshot of PET-MAD's zero-point and 300 K vibrations. The channel's edges are HSE06's at r²SCAN's lattice, with the valence edge raised as spin–orbit coupling raises r²SCAN's. The code is our DFT code, but for the channel's lattice and spin–orbit shift and the glass's ε∞, which are VASP's.", "check_against_measurements": {"summary": "This method failed its check, against internal photoemission from one group on 12 channels and photoemission from seven groups on silicon. Between channels, a change in the insulator's conduction edge over the channel's valence edge was 0.68 eV off (root mean square), where 0.5 was allowed and predicting no change gives 0.70. A change of insulator was 0.69 eV off for electrons, against 0.64, and 0.87 for holes, against 0.92. Without silica, both were about twice as far off as predicting no change. Against internal photoemission, the conduction edges of insulators other than silica lay 0.5 eV too low on silicon, on average, and 0.5 eV too high on germanium. Barriers for holes were 0.7 eV too high on average, and Al₂O₃'s and HfO₂'s on silicon 0.9 to 2.3 eV too high. Nine of the alloy channels weren't compared, SiGe among them. The channel's gap, which the barrier for electrons subtracts, is unchecked, as are the density, the permittivity and the bonds.", "properties": {}}, "caveats": ["The potential feels no long-range field, and it sets where the ions near the interface end up, and so the interface's dipole. Melting eight pairs again in r²SCAN moved their mean barriers by up to 0.7 eV, and the standard errors leave that out.", "A stack has a gap if r²SCAN gives it over 0.3 eV at its one k-point. The others are averaged in, and the mean is unsound if they are the majority.", "By our own rule, a cell is partly crystallised if its cations' strongest Bragg peak is over half a perfect crystal's. Glassy ones have 0.15 to 0.4 of it, and some lie between.", "The hybrid's gaps of these glasses can miss those of real films by about 2 eV either way. Silica's is 9.9 eV against a measured 8.9 (Afanas'ev and Stesmans, 2000)."], "this_stack": {"electron_barrier_ev": 3.018, "hole_barrier_ev": 2.975, "r2scan_gap_at_one_k_point_ev": 1.787}, "mean_of_all_stacks": {"electron_barrier_ev": 2.821, "hole_barrier_ev": 3.172, "percent_with_a_gap": 100.0}, "partly_crystallised": false, "strongest_bragg_peak_of_the_cations": 0.125, "mean_atom_of_the_channel_faces": {"bonds_to_insulator_anions": 1.938, "bonds_to_insulator_cations": 0.188, "bonds_along_the_face": 0.0, "share_with_under_four_bonds": 0.062}, "largest_force_left_ev_angstrom": 0.052, "quench_ps": 14.7, "structure_from_learned_potential": {"lattice_angstrom": [[11.336, 0.0, 0.0], [0.0, 11.336, 0.0], [0.0, 0.0, 30.767]], "sites_fractional": [["Ga", 0.9883, 0.991, 0.4563], ["Ga", 0.265, 0.2769, 0.4729], ["Ga", 0.0291, 0.5175, 0.4624], ["Ga", 0.233, 0.7447, 0.4591], ["Ga", 0.5158, 0.0178, 0.4486], ["Ga", 0.7265, 0.2279, 0.4604], ["Ga", 0.4897, 0.49, 0.4701], ["Ga", 0.7715, 0.7905, 0.4698], ["As", 0.1394, 0.3812, 0.4168], ["As", 0.3625, 0.1356, 0.4175], ["As", 0.1246, 0.8775, 0.4122], ["As", 0.3806, 0.627, 0.4194], ["As", 0.6238, 0.3821, 0.4189], ["As", 0.8754, 0.1318, 0.4143], ["As", 0.6427, 0.88, 0.4115], ["As", 0.8733, 0.6303, 0.4229], ["Ga", 0.0071, 0.2566, 0.37], ["Ga", 0.251, 0.0047, 0.3684], ["Ga", 0.9953, 0.7468, 0.3701], ["Ga", 0.2578, 0.5049, 0.3692], ["Ga", 0.4983, 0.2547, 0.371], ["Ga", 0.7575, 0.0059, 0.366], ["Ga", 0.5064, 0.752, 0.3704], ["Ga", 0.7521, 0.5055, 0.372], ["As", 0.125, 0.125, 0.3224], ["As", 0.375, 0.375, 0.3224], ["As", 0.125, 0.625, 0.3224], ["As", 0.375, 0.875, 0.3224], ["As", 0.625, 0.125, 0.3224], ["As", 0.875, 0.375, 0.3224], ["As", 0.625, 0.625, 0.3224], ["As", 0.875, 0.875, 0.3224], ["Ga", 0.0, 0.0, 0.2763], ["Ga", 0.25, 0.25, 0.2763], ["Ga", 0.0, 0.5, 0.2763], ["Ga", 0.25, 0.75, 0.2763], ["Ga", 0.5, 0.0, 0.2763], ["Ga", 0.75, 0.25, 0.2763], ["Ga", 0.5, 0.5, 0.2763], ["Ga", 0.75, 0.75, 0.2763], ["As", 0.125, 0.375, 0.2303], ["As", 0.375, 0.125, 0.2303], ["As", 0.125, 0.875, 0.2303], ["As", 0.375, 0.625, 0.2303], ["As", 0.625, 0.375, 0.2303], ["As", 0.875, 0.125, 0.2303], ["As", 0.625, 0.875, 0.2303], ["As", 0.875, 0.625, 0.2303], ["Ga", 0.0, 0.25, 0.1842], ["Ga", 0.25, 0.0, 0.1842], ["Ga", 0.0, 0.75, 0.1842], ["Ga", 0.25, 0.5, 0.1842], ["Ga", 0.5, 0.25, 0.1842], ["Ga", 0.75, 0.0, 0.1842], ["Ga", 0.5, 0.75, 0.1842], ["Ga", 0.75, 0.5, 0.1842], ["As", 0.125, 0.125, 0.1382], ["As", 0.375, 0.375, 0.1382], ["As", 0.125, 0.625, 0.1382], ["As", 0.375, 0.875, 0.1382], ["As", 0.625, 0.125, 0.1382], ["As", 0.875, 0.375, 0.1382], ["As", 0.625, 0.625, 0.1382], ["As", 0.875, 0.875, 0.1382], ["Ga", 0.9968, 0.0019, 0.0905], ["Ga", 0.2519, 0.2461, 0.091], ["Ga", 0.9982, 0.5022, 0.0914], ["Ga", 0.242, 0.7585, 0.0954], ["Ga", 0.4986, 0.0025, 0.091], ["Ga", 0.754, 0.2487, 0.0915], ["Ga", 0.5093, 0.4918, 0.0937], ["Ga", 0.7476, 0.7511, 0.0896], ["As", 0.1295, 0.3773, 0.0482], ["As", 0.3762, 0.123, 0.041], ["As", 0.1222, 0.8743, 0.0453], ["As", 0.3785, 0.6283, 0.0572], ["As", 0.6298, 0.3712, 0.0434], ["As", 0.8796, 0.1326, 0.0434], ["As", 0.6268, 0.8849, 0.0424], ["As", 0.8745, 0.6272, 0.0419], ["Ga", 0.008, 0.2657, 0.9976], ["Ga", 0.27, 0.9706, 0.998], ["Ga", 0.021, 0.732, 0.9964], ["Ga", 0.2391, 0.5326, 0.0124], ["Ga", 0.517, 0.2387, 0.9954], ["Ga", 0.7353, 0.0344, 0.9951], ["Ga", 0.4602, 0.7784, 0.0135], ["Ga", 0.7832, 0.4688, 0.999], ["O", 0.0027, 0.4213, 0.5091], ["O", 0.1194, 0.603, 0.8975], ["O", 0.6689, 0.6098, 0.8728], ["Be", 0.4765, 0.1117, 0.761], ["O", 0.3821, 0.0105, 0.7554], ["Be", 0.7061, 0.6992, 0.8363], ["O", 0.7837, 0.5811, 0.5475], ["Be", 0.3245, 0.523, 0.7826], ["O", 0.3404, 0.6348, 0.5719], ["O", 0.9939, 0.0611, 0.9098], ["O", 0.6384, 0.1938, 0.6403], ["Be", 0.9532, 0.6334, 0.6372], ["O", 0.1472, 0.4589, 0.653], ["Be", 0.7281, 0.3503, 0.7321], ["O", 0.9932, 0.9395, 0.6376], ["O", 0.2699, 0.8089, 0.5129], ["O", 0.5448, 0.1596, 0.7172], ["Be", 0.6576, 0.6428, 0.5397], ["O", 0.4563, 0.0176, 0.9243], ["O", 0.873, 0.7406, 0.6078], ["Be", 0.828, 0.9888, 0.7416], ["Be", 0.5783, 0.0912, 0.9172], ["Be", 0.6478, 0.9096, 0.7882], ["Be", 0.1802, 0.2601, 0.9151], ["Y", 0.4834, 0.8813, 0.8749], ["Y", 0.1527, 0.6875, 0.5525], ["O", 0.0758, 0.0968, 0.5894], ["O", 0.1672, 0.0112, 0.7958], ["Be", 0.6691, 0.1375, 0.7451], ["Be", 0.8494, 0.6159, 0.7073], ["Y", 0.2026, 0.7886, 0.9116], ["Y", 0.698, 0.7217, 0.6409], ["O", 0.0257, 0.3322, 0.5866], ["Be", 0.2171, 0.1946, 0.6828], ["Be", 0.6882, 0.4278, 0.7964], ["Y", 0.1367, 0.4278, 0.8483], ["Be", 0.4296, 0.2325, 0.9115], ["Be", 0.4855, 0.3371, 0.7954], ["Be", 0.8914, 0.9776, 0.9189], ["O", 0.8004, 0.6798, 0.8018], ["Be", 0.9184, 0.7856, 0.9113], ["O", 0.5951, 0.3596, 0.8236], ["Be", 0.9851, 0.5763, 0.8999], ["Y", 0.3591, 0.4137, 0.6521], ["O", 0.5498, 0.5595, 0.5199], ["Be", 0.3807, 0.1074, 0.6389], ["O", 0.8187, 0.7491, 0.7109], ["Be", 0.7986, 0.4349, 0.6539], ["Be", 0.1114, 0.9421, 0.6033], ["O", 0.347, 0.8344, 0.9786], ["Y", 0.9784, 0.9493, 0.8122], ["O", 0.0331, 0.3583, 0.7298], ["O", 0.2764, 0.083, 0.6679], ["O", 0.128, 0.8313, 0.8478], ["O", 0.313, 0.9739, 0.8625], ["O", 0.3929, 0.368, 0.4977], ["O", 0.9954, 0.5713, 0.5921], ["O", 0.652, 0.8319, 0.8393], ["O", 0.0386, 0.0413, 0.5101], ["Be", 0.9368, 0.8605, 0.5987], ["O", 0.306, 0.6231, 0.6647], ["Be", 0.5445, 0.9604, 0.5878], ["O", 0.112, 0.6006, 0.9824], ["Be", 0.5399, 0.2547, 0.678], ["O", 0.3051, 0.1863, 0.9002], ["O", 0.1239, 0.6386, 0.4855], ["O", 0.6092, 0.0555, 0.7865], ["O", 0.0211, 0.81, 0.9435], ["Y", 0.5981, 0.9974, 0.6766], ["Y", 0.9258, 0.1996, 0.7092], ["O", 0.9915, 0.7875, 0.7694], ["O", 0.8917, 0.1689, 0.6337], ["Be", 0.3166, 0.3221, 0.7582], ["O", 0.7497, 0.2424, 0.5196], ["Be", 0.5411, 0.2181, 0.6059], ["Be", 0.3507, 0.435, 0.9304], ["Be", 0.0834, 0.4551, 0.6032], ["O", 0.7511, 0.061, 0.7123], ["Y", 0.0149, 0.8447, 0.7005], ["O", 0.5388, 0.8003, 0.6763], ["O", 0.8812, 0.6581, 0.91], ["O", 0.1826, 0.47, 0.5635], ["Be", 0.1011, 0.0786, 0.9384], ["Be", 0.2349, 0.9544, 0.669], ["Be", 0.76, 0.5994, 0.9082], ["O", 0.8329, 0.5669, 0.6596], ["O", 0.1714, 0.2435, 0.522], ["O", 0.2578, 0.5909, 0.7461], ["Be", 0.7343, 0.9107, 0.869], ["O", 0.5155, 0.3913, 0.6881], ["O", 0.3105, 0.5414, 0.9594], ["Be", 0.941, 0.0531, 0.6103], ["O", 0.4189, 0.2203, 0.7868], ["O", 0.6632, 0.0167, 0.8846], ["Be", 0.4865, 0.5721, 0.5665], ["Be", 0.1667, 0.5929, 0.6666], ["O", 0.673, 0.7756, 0.5184], ["O", 0.5747, 0.6474, 0.5948], ["O", 0.7878, 0.9037, 0.7772], ["O", 0.2257, 0.3301, 0.797], ["O", 0.959, 0.0177, 0.7392], ["Be", 0.3898, 0.8614, 0.522], ["O", 0.1143, 0.202, 0.9588], ["Y", 0.8446, 0.3891, 0.5494], ["O", 0.1963, 0.9035, 0.7129], ["Be", 0.3668, 0.5959, 0.8678], ["Be", 0.8504, 0.3874, 0.9243], ["Be", 0.5782, 0.88, 0.5248], ["Be", 0.9991, 0.467, 0.7552], ["Be", 0.5331, 0.7445, 0.723], ["O", 0.6012, 0.1316, 0.477], ["O", 0.049, 0.8541, 0.5655], ["Be", 0.4189, 0.8863, 0.7695], ["O", 0.8965, 0.8823, 0.4897], ["O", 0.8969, 0.119, 0.8363], ["O", 0.7719, 0.3725, 0.6118], ["Be", 0.7361, 0.9681, 0.5776], ["O", 0.8917, 0.3603, 0.973], ["O", 0.0939, 0.2309, 0.6658], ["O", 0.6247, 0.1344, 0.9686], ["O", 0.9488, 0.4475, 0.8896], ["Be", 0.7677, 0.2505, 0.6376], ["O", 0.5485, 0.2123, 0.8893], ["Be", 0.3509, 0.6207, 0.7127], ["Be", 0.9626, 0.9383, 0.5332], ["O", 0.2659, 0.3063, 0.7077], ["O", 0.7395, 0.4925, 0.9407], ["O", 0.8108, 0.4504, 0.8157], ["Be", 0.1222, 0.3567, 0.6914], ["O", 0.4853, 0.6173, 0.723], ["O", 0.781, 0.3165, 0.8865], ["Be", 0.1796, 0.5301, 0.9363], ["O", 0.4787, 0.9087, 0.4896], ["Y", 0.5946, 0.4163, 0.8929], ["Be", 0.249, 0.9563, 0.7562], ["Be", 0.9883, 0.1516, 0.8712], ["Y", 0.1502, 0.6924, 0.7936], ["O", 0.6747, 0.9102, 0.6172], ["O", 0.2089, 0.3957, 0.9182], ["O", 0.3041, 0.8337, 0.7898], ["O", 0.2284, 0.8847, 0.6246], ["O", 0.2837, 0.5652, 0.8281], ["Be", 0.8535, 0.4013, 0.8572], ["O", 0.4183, 0.4306, 0.7673], ["O", 0.1007, 0.2323, 0.8692], ["O", 0.4195, 0.4839, 0.8892], ["Be", 0.454, 0.3368, 0.5439], ["O", 0.4277, 0.2348, 0.636], ["Y", 0.3966, 0.7718, 0.622], ["O", 0.6552, 0.4553, 0.7494], ["Be", 0.1005, 0.1304, 0.5394], ["O", 0.4642, 0.0104, 0.6244], ["O", 0.7904, 0.333, 0.688], ["O", 0.4737, 0.8571, 0.5634], ["O", 0.6315, 0.0132, 0.5495], ["O", 0.3747, 0.7257, 0.8849], ["Be", 0.1018, 0.3625, 0.5409], ["O", 0.5445, 0.8362, 0.7611], ["O", 0.8193, 0.9497, 0.9583], ["Y", 0.7055, 0.1763, 0.8374], ["Be", 0.8792, 0.6338, 0.5746], ["Be", 0.8696, 0.5622, 0.7926], ["O", 0.8695, 0.9738, 0.5731], ["O", 0.4446, 0.3248, 0.95], ["Be", 0.325, 0.0449, 0.9091], ["Be", 0.3094, 0.5033, 0.5659], ["O", 0.4228, 0.4359, 0.5792], ["O", 0.5328, 0.2326, 0.5565], ["O", 0.0319, 0.5301, 0.801], ["Be", 0.8414, 0.7707, 0.7656], ["O", 0.8664, 0.8836, 0.8801], ["O", 0.7467, 0.2426, 0.7635], ["Be", 0.0313, 0.2188, 0.618], ["Y", 0.2608, 0.1597, 0.8266], ["O", 0.2127, 0.996, 0.9415], ["Be", 0.5284, 0.478, 0.7299], ["Be", 0.2323, 0.9097, 0.8269], ["O", 0.0571, 0.6727, 0.6679], ["Be", 0.6257, 0.1536, 0.5281], ["O", 0.8921, 0.5397, 0.7426]]}, "structure_after_r2scan": {"lattice_angstrom": [[11.336, 0.0, 0.0], [0.0, 11.336, 0.0], [0.0, 0.0, 30.767]], "sites_fractional": [["Ga", 0.9848, 0.9867, 0.455], ["Ga", 0.26, 0.2689, 0.4719], ["Ga", 0.0245, 0.5094, 0.4618], ["Ga", 0.2255, 0.7376, 0.4589], ["Ga", 0.5094, 0.0085, 0.4481], ["Ga", 0.7215, 0.22, 0.4598], ["Ga", 0.4833, 0.4833, 0.4702], ["Ga", 0.7683, 0.7872, 0.4656], ["As", 0.1382, 0.3775, 0.4161], ["As", 0.3593, 0.1301, 0.4171], ["As", 0.1221, 0.8736, 0.4117], ["As", 0.3771, 0.6236, 0.4198], ["As", 0.6213, 0.3786, 0.4192], ["As", 0.8737, 0.13, 0.4139], ["As", 0.6392, 0.8774, 0.4096], ["As", 0.8706, 0.6249, 0.4218], ["Ga", 0.0058, 0.255, 0.3698], ["Ga", 0.2483, 0.0012, 0.3682], ["Ga", 0.9931, 0.7438, 0.3697], ["Ga", 0.2563, 0.5032, 0.3691], ["Ga", 0.496, 0.2516, 0.3713], ["Ga", 0.7565, 0.0052, 0.3657], ["Ga", 0.5024, 0.7484, 0.3701], ["Ga", 0.7493, 0.502, 0.3716], ["As", 0.125, 0.125, 0.3224], ["As", 0.375, 0.375, 0.3224], ["As", 0.125, 0.625, 0.3224], ["As", 0.375, 0.875, 0.3224], ["As", 0.625, 0.125, 0.3224], ["As", 0.875, 0.375, 0.3224], ["As", 0.625, 0.625, 0.3224], ["As", 0.875, 0.875, 0.3224], ["Ga", 0.0, 0.0, 0.2763], ["Ga", 0.25, 0.25, 0.2763], ["Ga", 0.0, 0.5, 0.2763], ["Ga", 0.25, 0.75, 0.2763], ["Ga", 0.5, 0.0, 0.2763], ["Ga", 0.75, 0.25, 0.2763], ["Ga", 0.5, 0.5, 0.2763], ["Ga", 0.75, 0.75, 0.2763], ["As", 0.125, 0.375, 0.2303], ["As", 0.375, 0.125, 0.2303], ["As", 0.125, 0.875, 0.2303], ["As", 0.375, 0.625, 0.2303], ["As", 0.625, 0.375, 0.2303], ["As", 0.875, 0.125, 0.2303], ["As", 0.625, 0.875, 0.2303], ["As", 0.875, 0.625, 0.2303], ["Ga", 0.0, 0.25, 0.1842], ["Ga", 0.25, 0.0, 0.1842], ["Ga", 0.0, 0.75, 0.1842], ["Ga", 0.25, 0.5, 0.1842], ["Ga", 0.5, 0.25, 0.1842], ["Ga", 0.75, 0.0, 0.1842], ["Ga", 0.5, 0.75, 0.1842], ["Ga", 0.75, 0.5, 0.1842], ["As", 0.125, 0.125, 0.1382], ["As", 0.375, 0.375, 0.1382], ["As", 0.125, 0.625, 0.1382], ["As", 0.375, 0.875, 0.1382], ["As", 0.625, 0.125, 0.1382], ["As", 0.875, 0.375, 0.1382], ["As", 0.625, 0.625, 0.1382], ["As", 0.875, 0.875, 0.1382], ["Ga", 0.9974, 0.0006, 0.09], ["Ga", 0.2521, 0.2451, 0.0906], ["Ga", 0.9985, 0.5011, 0.091], ["Ga", 0.2433, 0.7576, 0.0945], ["Ga", 0.4975, 0.0022, 0.0906], ["Ga", 0.7536, 0.2478, 0.091], ["Ga", 0.5092, 0.4917, 0.0934], ["Ga", 0.7472, 0.7503, 0.0895], ["As", 0.1285, 0.3746, 0.0471], ["As", 0.3735, 0.1202, 0.0397], ["As", 0.1214, 0.8714, 0.0437], ["As", 0.378, 0.6258, 0.0555], ["As", 0.6266, 0.3681, 0.0426], ["As", 0.8779, 0.1291, 0.0425], ["As", 0.6257, 0.8836, 0.0419], ["As", 0.8719, 0.6234, 0.0412], ["Ga", 0.0058, 0.2616, 0.9969], ["Ga", 0.2699, 0.9662, 0.9957], ["Ga", 0.0177, 0.7274, 0.9956], ["Ga", 0.2373, 0.5306, 0.011], ["Ga", 0.5139, 0.235, 0.994], ["Ga", 0.7313, 0.032, 0.994], ["Ga", 0.4602, 0.7761, 0.012], ["Ga", 0.7808, 0.4629, 0.9985], ["O", 0.9971, 0.4069, 0.5066], ["O", 0.1099, 0.5977, 0.8966], ["O", 0.6647, 0.5976, 0.8718], ["Be", 0.4693, 0.0985, 0.7586], ["O", 0.3806, 0.9946, 0.7487], ["Be", 0.7012, 0.6886, 0.8359], ["O", 0.7794, 0.5702, 0.542], ["Be", 0.2958, 0.4829, 0.7833], ["O", 0.3314, 0.6222, 0.5704], ["O", 0.9891, 0.0562, 0.9081], ["O", 0.6293, 0.1835, 0.6385], ["Be", 0.942, 0.619, 0.6356], ["O", 0.1368, 0.4443, 0.6515], ["Be", 0.7215, 0.3384, 0.7306], ["O", 0.9825, 0.9245, 0.6359], ["O", 0.2625, 0.7994, 0.5128], ["O", 0.5391, 0.1513, 0.7158], ["Be", 0.6615, 0.6292, 0.5276], ["O", 0.4502, 0.0129, 0.9226], ["O", 0.8606, 0.7264, 0.6058], ["Be", 0.8191, 0.9745, 0.7402], ["Be", 0.5732, 0.0855, 0.916], ["Be", 0.641, 0.8974, 0.7878], ["Be", 0.1754, 0.2552, 0.9149], ["Y", 0.4774, 0.8742, 0.8745], ["Y", 0.1464, 0.6785, 0.5525], ["O", 0.067, 0.0834, 0.5884], ["O", 0.1647, 0.0077, 0.7926], ["Be", 0.6621, 0.1245, 0.7438], ["Be", 0.8415, 0.6029, 0.7064], ["Y", 0.1958, 0.783, 0.9103], ["Y", 0.6865, 0.7088, 0.6423], ["O", 0.0194, 0.3175, 0.5846], ["Be", 0.2079, 0.1803, 0.6805], ["Be", 0.6799, 0.4169, 0.7947], ["Y", 0.1255, 0.4244, 0.8493], ["Be", 0.4236, 0.2264, 0.9106], ["Be", 0.4774, 0.3237, 0.7931], ["Be", 0.8855, 0.9738, 0.9173], ["O", 0.7948, 0.6677, 0.8011], ["Be", 0.9105, 0.7813, 0.9117], ["O", 0.5867, 0.3471, 0.8215], ["Be", 0.9755, 0.5716, 0.9003], ["Y", 0.3526, 0.4022, 0.6504], ["O", 0.5445, 0.5533, 0.5208], ["Be", 0.3702, 0.096, 0.6355], ["O", 0.8119, 0.7366, 0.7103], ["Be", 0.7889, 0.4228, 0.6525], ["Be", 0.1012, 0.9276, 0.6018], ["O", 0.3467, 0.8297, 0.9765], ["Y", 0.9741, 0.9403, 0.8104], ["O", 0.0266, 0.3446, 0.7293], ["O", 0.2659, 0.0695, 0.6642], ["O", 0.1243, 0.8281, 0.846], ["O", 0.3105, 0.9723, 0.8591], ["O", 0.3884, 0.3599, 0.4961], ["O", 0.9824, 0.555, 0.5906], ["O", 0.6474, 0.8212, 0.8402], ["O", 0.0324, 0.0325, 0.5093], ["Be", 0.9255, 0.8463, 0.597], ["O", 0.2946, 0.6088, 0.6652], ["Be", 0.5374, 0.9436, 0.5865], ["O", 0.1072, 0.5949, 0.981], ["Be", 0.5357, 0.2449, 0.6766], ["O", 0.2987, 0.182, 0.8986], ["O", 0.1168, 0.6314, 0.4849], ["O", 0.6009, 0.0441, 0.7849], ["O", 0.0162, 0.8058, 0.9425], ["Y", 0.5865, 0.988, 0.675], ["Y", 0.9168, 0.1866, 0.7085], ["O", 0.9863, 0.7765, 0.7685], ["O", 0.8822, 0.1556, 0.6321], ["Be", 0.3144, 0.3075, 0.7545], ["O", 0.7437, 0.2306, 0.5191], ["Be", 0.5309, 0.204, 0.604], ["Be", 0.3454, 0.4313, 0.9291], ["Be", 0.0748, 0.4412, 0.6019], ["O", 0.7414, 0.0456, 0.7108], ["Y", 0.0074, 0.8313, 0.6993], ["O", 0.5312, 0.7936, 0.6779], ["O", 0.872, 0.6536, 0.9111], ["O", 0.1737, 0.4585, 0.5618], ["Be", 0.0957, 0.0715, 0.9374], ["Be", 0.2264, 0.9403, 0.6659], ["Be", 0.7528, 0.5907, 0.9083], ["O", 0.8226, 0.5544, 0.6587], ["O", 0.1671, 0.2322, 0.5208], ["O", 0.2409, 0.5665, 0.7452], ["Be", 0.7287, 0.903, 0.8686], ["O", 0.5094, 0.3806, 0.6855], ["O", 0.3058, 0.5396, 0.9573], ["Be", 0.9319, 0.0397, 0.6092], ["O", 0.4067, 0.2065, 0.784], ["O", 0.6584, 0.011, 0.8831], ["Be", 0.4796, 0.5606, 0.5685], ["Be", 0.1562, 0.5773, 0.6667], ["O", 0.6668, 0.7636, 0.513], ["O", 0.5471, 0.628, 0.6053], ["O", 0.7808, 0.8913, 0.7766], ["O", 0.2274, 0.3404, 0.7951], ["O", 0.95, 0.0046, 0.7373], ["Be", 0.3841, 0.8477, 0.5217], ["O", 0.1096, 0.1956, 0.9573], ["Y", 0.8408, 0.376, 0.5483], ["O", 0.1886, 0.8911, 0.7103], ["Be", 0.3592, 0.5882, 0.8653], ["Be", 0.8425, 0.38, 0.9238], ["Be", 0.5712, 0.8674, 0.5227], ["Be", 0.9934, 0.455, 0.7543], ["Be", 0.5239, 0.732, 0.7239], ["O", 0.5967, 0.1228, 0.4752], ["O", 0.0371, 0.8414, 0.5634], ["Be", 0.4136, 0.8741, 0.7675], ["O", 0.8908, 0.8777, 0.4866], ["O", 0.893, 0.1116, 0.8341], ["O", 0.7648, 0.361, 0.6101], ["Be", 0.7271, 0.9559, 0.5765], ["O", 0.8879, 0.3544, 0.9721], ["O", 0.0843, 0.2179, 0.6644], ["O", 0.6197, 0.1301, 0.9668], ["O", 0.9383, 0.4436, 0.8889], ["Be", 0.7595, 0.2388, 0.6361], ["O", 0.5417, 0.2056, 0.888], ["Be", 0.3381, 0.6037, 0.7139], ["Be", 0.9543, 0.9288, 0.5316], ["O", 0.258, 0.2908, 0.7058], ["O", 0.7323, 0.4836, 0.9403], ["O", 0.803, 0.4371, 0.8139], ["Be", 0.1138, 0.3428, 0.6902], ["O", 0.4737, 0.6059, 0.7225], ["O", 0.7746, 0.3077, 0.8859], ["Be", 0.1727, 0.5268, 0.9361], ["O", 0.47, 0.8979, 0.4883], ["Y", 0.5875, 0.4077, 0.8917], ["Be", 0.2452, 0.9452, 0.753], ["Be", 0.9822, 0.1463, 0.8696], ["Y", 0.1471, 0.6821, 0.793], ["O", 0.6636, 0.8966, 0.6156], ["O", 0.2017, 0.3912, 0.918], ["O", 0.2958, 0.8268, 0.787], ["O", 0.2182, 0.8697, 0.622], ["O", 0.2725, 0.5544, 0.8275], ["Be", 0.8446, 0.3938, 0.8566], ["O", 0.4128, 0.4157, 0.764], ["O", 0.0943, 0.2286, 0.8671], ["O", 0.4133, 0.4774, 0.8872], ["Be", 0.4464, 0.325, 0.5426], ["O", 0.4168, 0.2232, 0.6332], ["Y", 0.3919, 0.7514, 0.6229], ["O", 0.648, 0.4431, 0.7475], ["Be", 0.0949, 0.12, 0.5391], ["O", 0.4563, 0.0013, 0.6212], ["O", 0.7821, 0.32, 0.6861], ["O", 0.4699, 0.8388, 0.5621], ["O", 0.6237, 0.999, 0.5474], ["O", 0.366, 0.7197, 0.8817], ["Be", 0.0961, 0.3502, 0.5392], ["O", 0.5379, 0.8202, 0.763], ["O", 0.8123, 0.947, 0.9564], ["Y", 0.6999, 0.1681, 0.8361], ["Be", 0.8698, 0.6213, 0.5724], ["Be", 0.8648, 0.55, 0.7918], ["O", 0.86, 0.9613, 0.5715], ["O", 0.4392, 0.3205, 0.9484], ["Be", 0.3196, 0.0401, 0.9069], ["Be", 0.301, 0.4913, 0.564], ["O", 0.4139, 0.4231, 0.5774], ["O", 0.5242, 0.2195, 0.5545], ["O", 0.0222, 0.5208, 0.8002], ["Be", 0.8354, 0.7589, 0.7651], ["O", 0.8612, 0.8775, 0.8793], ["O", 0.7412, 0.2294, 0.7614], ["Be", 0.0224, 0.2053, 0.6168], ["Y", 0.2503, 0.1573, 0.8256], ["O", 0.2086, 0.9899, 0.9389], ["Be", 0.5191, 0.4662, 0.7288], ["Be", 0.2279, 0.9057, 0.8244], ["O", 0.0468, 0.6588, 0.6656], ["Be", 0.6187, 0.1416, 0.5267], ["O", 0.8857, 0.5263, 0.7413]]}, "definitions": "The barrier for holes is the channel's valence edge less the insulator's, and that for electrons is the insulator's conduction edge less the channel's. By our own rule, the glass's valence edge passes over one filled level for every 20 anions, which in oxides usually puts it 0.2 to 0.7 eV under the highest, and with nitrogen can put it further. Its conduction edge passes over up to as many empty levels that are spread over fewer than ten atoms.", "run_times": ["r²SCAN and HSE06 on the channel's crystal in our DFT code (8 atoms): 46 s on 16 vCPUs (Intel Xeon).", "melt, quench and vibrations of the glass with PET-MAD, 6 runs (126 atoms): 1,318 to 4,659 s each on 4 vCPUs (AMD EPYC, Intel Xeon).", "r²SCAN relaxation of the glass in our DFT code, 6 runs (126 atoms): 101 to 212 s each on 16 vCPUs (AMD EPYC, Intel Xeon).", "levels of the glass in our DFT code, once with HSE06 and twice with dielectric-dependent PBE0, 6 runs (126 atoms): 163 to 293 s each on 16 vCPUs (AMD EPYC, Intel Xeon).", "melt and quench of the insulator on the channel with PET-MAD, 10 runs (268 atoms): 746 to 2,646 s each on 16 vCPUs (AMD EPYC, Intel Xeon).", "r²SCAN relaxation of the stack in our DFT code, 10 runs (268 atoms): 151 to 415 s each on 16 vCPUs (AMD EPYC, Intel Xeon)."]}